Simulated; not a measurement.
{"formula": "LaPt", "space_group": "Cmcm", "property": "relaxed structure and ground state", "method": {"name": "PBEsol", "program": "dft", "in_general": "The crystal is relaxed with density functional theory in a plane-wave PAW code, using PBEsol, a GGA functional, with spin. DFT starts from a learned potential's guess (PET-MAD or PET-OMat) where that lies near the starting structure, and from the starting structure too where the guess goes far. A few collinear magnetic orders are tried wherever a moment survives, and the relaxation keeps the starting symmetry unless such an order lowers it. All this is at 0 K, for perfectly ordered crystals, without zero-point energy, spin–orbit coupling, a Hubbard U or long-range dispersion forces."}, "values": {"volume_Å3_per_atom": 24.34, "density_g_per_cm3": 11.39, "formation_energy_eV_per_atom": -1.102, "band_gap_eV": 0.0, "magnetic_order": "none"}, "structure": {"cell": {"a": 3.941, "b": 10.974, "c": 4.502}, "sites": [["La", "4c", 0, 0.1356, 0.25], ["Pt", "4c", 0, 0.4095, 0.25]], "relaxed_in": "PBEsol", "starting_structure": "a calculated one from the Materials Project", "before_relaxation": {"space_group": "Cmcm", "cell": {"a": 3.985, "b": 11.166, "c": 4.546}, "sites": [["La", "4c", 0, 0.1356, 0.25], ["Pt", "4c", 0, 0.4088, 0.25]]}}, "notes_on_the_results": {"notes": ["Relaxed LaPt: space group Cmcm, 4 atoms in the primitive cell, 24.34 Å³ per atom, 11.39 g/cm³", "Neighbours: La has 7 Pt (1 at 3.01, 4 at 3.03 and 2 at 3.17 Å) and 8 La (2 at 3.73, 4 at 3.91 and 2 at 3.94 Å). Pt has 2 Pt at 3.00 Å and 7 La (1 at 3.01, 4 at 3.03 and 2 at 3.17 Å).", "Formation energy: −1.102 eV per atom, from double hcp La (space group P6_3/mmc) and fcc Pt (space group Fm-3m).", "Magnetism: no moments. No lower state came from starting with parallel or opposed spins.", "Band gap (PBEsol): none, so it is a metal. The density of states at the Fermi level, averaged over about 0.1 eV, is 0.70 per eV per atom."]}, "run_times": {"this_calculation": ["PBEsol single point, 11 runs: from 4 s (4 atoms, 320 k-points, light settings) to 16 s (8 atoms, 192 k-points, spin-polarised, light settings) on 4 vCPUs (AMD EPYC), summing to 81 s.", "PBEsol relaxation (4 atoms, 420 k-points, 5 steps): 8 s on 4 vCPUs (AMD EPYC).", "PBEsol relaxation (4 atoms, 2,160 k-points, 5 steps): 39 s on 16 vCPUs (Intel Xeon).", "PBEsol single point with band energies (4 atoms, 480 k-points, bands at 358 k-points): 10 s on 4 vCPUs (AMD EPYC).", "Together these used 17 vCPU-minutes."]}}